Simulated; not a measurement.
{"formula": "MnNbF6", "space_group": "P-1", "property": "lattice thermal conductivity", "of": {"temperature_K": 300}, "method": {"name": "the phonons' Boltzmann equation with three-phonon, four-phonon and isotope scattering but none by spins, and wave-like tunnelling between branches, on forces from r²SCAN+U", "program": "The DFT code, phono3py 4.13 and FourPhonon 1.3, with our own scripts for the force constants", "known_error": "Our test against measurement left out runs that failed such a check."}, "notes": ["The forces are those of the antiferromagnetic state that was calculated, at 0 K. Heat that the spins carry is left out, and so is their scattering of phonons. That scattering would lower the lattice's part, above all where the spins are disordered. In our test at 300 K, MnF₂, MnO and MnTe, and NiO and Fe₂O₃ with a U, came out at 0.7 to 1.4 times their measured conductivities, but Cr₂O₃ at 3.4 times.", "An element's sites are numbered in the order in which the structure lists them.", "Wavevectors q are in the reciprocal axes of the conventional cell.", "The remaining notes are on the crystal's structure and ground state.", "r²SCAN+U can choose the wrong magnetic order, or give one to a crystal that really has none."], "caution": "Some of these results are doubtful; see the notes after them.", "structure": {"cell": {"a": 5.231, "b": 5.313, "c": 5.599, "alpha": 64.14, "beta": 64.56, "gamma": 62.1}, "sites": [["Mn", "1a", 0, 0, 0], ["Nb", "1h", 0.5, 0.5, 0.5], ["F", "2i", 0.1546, 0.3672, 0.7414], ["F", "2i", 0.2592, 0.8629, 0.2631], ["F", "2i", 0.3635, 0.7398, 0.7521]], "relaxed_in": "r²SCAN+U (U = 1.7 eV on Mn)", "starting_structure": "a measured one from the Crystallography Open Database"}, "values": {"conductivity_W_per_m_K": null}, "ground_state": {"method": "r²SCAN+U", "program": "dft", "energy_above_hull_meV_per_atom": 0, "magnetic_order": "antiferromagnetic", "kind_of_order_is_decided_in_this_method": false}, "notes_on_the_results": {"notes": ["The conductivity isn't settled, since the fitted force constants miss the cubic forces by 28.1%, where the limit is 25%. That is a failure of the fit, which in a magnet or a metal can come of the electrons changing their state as the atoms move.", "The solution itself came to 2.09 W/(m K), as a mean over directions. That and the figures below may be far off, and count as no values. The force constants were fitted to the forces in 86 randomly displaced supercells, with Born charges found by perturbation theory with PBEsol+U, on the crystal as relaxed in that, with a U of 3.9 eV on Mn and 3.5 eV on Nb.", "By direction, the solution came to 1.97 W/(m K) along a, 1.94 along b and 2.23 along c, and its principal values are 1.92, 2.01 and 2.35. The lowest lies 19° from b.", "The heat capacity is 2.40 MJ/(m³ K). In displacements as large as classical thermal motion's, the cubic forces are 23% of the harmonic ones. The strongest bonds set that figure, which says little of a loosely held atom. Over all the modes, most of which carry little heat, the phonons' widths are on average 7.8% of their frequencies. Four-phonon collisions make 18% of the scattering of those that carry the heat.", "Half of the heat is carried by phonons below 60 cm⁻¹, and nine tenths below 282, in a spectrum that reaches 652. Half is carried by free paths of over 3.9 nm, in modes that hold 4.2% of the heat capacity. Half is carried by phonons that are faster than 2.5 km/s, and half by those that live longer than 1.6 ps. These medians follow whichever modes still carry the heat, so more scattering can raise them.", "By frequency, in steps of 50 cm⁻¹ from zero, the shares of the heat are 38, 33, 7, 3, 5, 4, 1, 1, 2 and 2%, with 4% above 500. By branch, counted from the lowest at each wavevector, the first 6 carry 28, 26, 16, 2, 2 and 3%, and the other 18 together 24%.", "These are the 8 modes with the largest shares of the heat on this mesh of 1,331 wavevectors, each with its number of equivalent wavevectors, its frequency, speed and lifetime, and their joint share: branch 3 at q = (0, 0, 1/11), ×2, 24 cm⁻¹, 3.9 km/s, 13 ps, 1.2%; branch 2 at q = (0, 0, 1/11), ×2, 19 cm⁻¹, 3.3 km/s, 13 ps, 0.9%; branch 3 at q = (1/11, 1/11, 1/11), ×2, 23 cm⁻¹, 3.2 km/s, 12 ps, 0.8%; branch 3 at q = (0, 1/11, 0), ×2, 22 cm⁻¹, 3.7 km/s, 8.7 ps, 0.7%; branch 2 at q = (1/11, 0, 1/11), ×2, 18 cm⁻¹, 2.2 km/s, 25 ps, 0.7%; branch 2 at q = (0, 1/11, 0), ×2, 20 cm⁻¹, 3.0 km/s, 13 ps, 0.7%; branch 1 at q = (0, 1/11, 0), ×2, 18 cm⁻¹, 3.0 km/s, 11 ps, 0.6%; branch 2 at q = (1/11, 1/11, 1/11), ×2, 21 cm⁻¹, 3.1 km/s, 9.8 ps, 0.6%. The modes nearest Γ also stand for the longer waves that the mesh misses, so their shares, and those of the lowest frequencies, depend on the mesh. The four-phonon rates are sampled at random, so the lifetime and share of a mode that is scattered mostly that way can be far off.", "It would be 18% higher without four-phonon scattering, the same with one isotope of each element, and 2% lower by relaxation times, which treat every collision as resisting the flow. Tunnelling between modes gives 25% of it, or 0.53 W/(m K), which is left out of the shares of the heat above. Our own correction for the longest sound waves, which phono3py's mesh samples poorly, gives 5% of the conductivity. In grains of 100 nm, whose walls scatter every phonon, it is 1.97 W/(m K), or 94% as much. Of the heat in those grains, tunnelling aside, half is carried below 63 cm⁻¹ and nine tenths below 293, and the lowest three branches carry 68%. With the bulk crystal's tunnelling, the conductivity within such a grain is 1.87 W/(m K) along a, 1.82 along b and 2.10 along c. Tunnelling isn't calculated again for the mean values without four-phonon scattering, with one isotope of each element and in grains, but is held at 0.53 W/(m K).", "By the fitted force constants, the lowest optical mode at Γ is 92 cm⁻¹, with 100% of its kinetic energy on F (46% on F1 and 45% on F3); and the lowest mode of the waves that double the cell, at q = (1/2, 0, 1/2), is 42 cm⁻¹, with 39% of its kinetic energy on Nb, 34% on F (18% on F1 and 15% on F3) and 27% on Mn.", "At 300 K its phonons are strongly damped. Heat then also shifts their frequencies, which is left out, and can change the value by a third or more.", "A separate calculation of its harmonic spectrum, by frozen waves, found no imaginary mode at its own wavevectors.", "The remaining notes are on the crystal's structure and ground state.", "The crystal's relaxation began in space group R-3 with 8 atoms in the primitive cell, and didn't keep that symmetry.", "The magnetic order is undecided, since the lowest states are too close to rank with confidence.", "The gap depends on the order: in r²SCAN+U and on the same k-points, another state, with a net moment of 4.0 μB per formula unit, has a gap that is 0.12 eV narrower.", "The crystal has moments on Nb, which has no U, and in our tests on such compounds the gap in r²SCAN+U was typically a third of HSE06's."]}, "run_times": {"this_property": ["Drawing of randomly displaced supercells: 2 s on 4 vCPUs (AMD EPYC).", "r²SCAN+U single point, 90 runs (spin-polarised): from 35 s (48 atoms, 12 k-points) to 3.3 min (80 atoms, 18 k-points) on 16 vCPUs, summing to 2.3 h.", "PBEsol+U single point, 4 runs (16 atoms, spin-polarised): from 14 s (24 k-points, light settings) to 19 s (48 k-points) on 4 vCPUs (AMD EPYC), summing to 67 s.", "PBEsol+U single point (16 atoms, 150 k-points, spin-polarised): 14 s on 16 vCPUs (AMD EPYC).", "PBEsol+U search for the lowest filling of the orbitals, 2 runs (16 atoms, 12 k-points, spin-polarised, light settings): 9 to 35 s each on 4 vCPUs (AMD EPYC).", "PBEsol+U relaxation, 2 runs (16 atoms, spin-polarised): 13 s (36 k-points, 2 steps) and 28 s (48 k-points, 12 steps) on 16 vCPUs (AMD EPYC).", "PBEsol+U single point with band energies, 2 runs (16 atoms, 150 k-points, spin-polarised): 19 s (bands at 51 k-points) and 20 s (bands at 102 k-points) on 16 vCPUs (AMD EPYC).", "PBEsol+U DFPT permittivity and Born charges with their ground state (16 atoms, 60 k-points, 144-point k-mesh for the field's response in a reduced basis, spin-polarised): 3.3 min on 16 vCPUs (AMD EPYC).", "phono3py and FourPhonon, phonon Boltzmann transport with three-phonon scattering and randomly sampled four-phonon processes, after a fit of force constants to given forces (8 atoms, 1,331 three-phonon q-points): 8.1 min on 16 vCPUs (Intel Xeon).", "Together these used 41 vCPU-hours."]}}